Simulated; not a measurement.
{"formula": "YCrO4", "space_group": "I4_1/a", "property": "surface energy and band edges", "of": {"face": "(1 0 1)", "terminations": ["O, with O at 1.23 Å, Cr at 1.53 Å and O at 2.35 Å beneath it as cut", "O, with O at 1.23 Å, Cr at 1.53 Å and O at 2.35 Å beneath it as cut"]}, "method": {"name": "r²SCAN+U (U = 1 eV on Cr) on a slab", "program": "dft"}, "notes": ["The cut isn't flat, but goes round some atoms.", "The cut breaks 19.5 Y–O (2.33 to 2.40 Å) bonds per nm², for the two new faces together.", "The slab's two sides end in the same planes, but their atoms may lie differently, so its energy and stress are their means, and any pair of numbers has one for each.", "In the slab, the orbitals that have a U started from the crystal's own filling. The free atoms were slightly shaken. The outer ions' other fillings weren't searched, and one may lie lower.", "The slab is bare and stoichiometric. A learned potential (PET-OMat) chose its cut and starting positions, from which r²SCAN+U relaxed it.", "The remaining notes are on the crystal's structure and ground state.", "A real form can lie above another if it is made at high pressure or temperature. DFT can also misrank two forms, as r²SCAN puts rutile above anatase, and hcp Co above bcc.", "r²SCAN+U can choose the wrong magnetic order, or give one to a crystal that really has none."], "caution": "Some of these results are doubtful; see the notes after them.", "values": {"mean_surface_energy_J_per_m2": null, "ionisation_energy_eV": null, "electron_affinity_eV": null}, "structure": {"origin_choice": 2, "cell": {"a": 5.002, "c": 11.254}, "sites": [["Y", "4a", 0, 0.25, 0.125], ["Cr", "4b", 0, 0.25, 0.625], ["O", "16f", 0.1428, 0.0069, 0.2976]], "relaxed_in": "r²SCAN+U (U = 1 eV on Cr)", "starting_structure": "a calculated one from the Materials Project", "slab": {"atoms": 72, "thickness_A": 13.7, "surface_cell": {"a": 6.65, "b": 9.71, "gamma": 107.3}}}, "ground_state": {"method": "r²SCAN+U", "program": "dft", "energy_above_hull_meV_per_atom": 10, "magnetic_order": "antiferromagnetic", "kind_of_order_is_decided_in_this_method": false}, "notes_on_the_results": {"notes": ["The slab, or the cell that it's set against, may not have kept the crystal's state of spins and orbitals. More than 3.5 Å below the face, neighbouring atoms move 0.6 Å against each other as the slab relaxes, so it may no longer be a piece of this crystal. So its figures are unreliable, and none is given as a value.", "The remaining notes are on the crystal's structure and ground state.", "The crystal lies 10 meV per atom above another structure of this formula, a measured one (COD 1008143) in space group I4_1/amd.", "The magnetic order is undecided, since the lowest states are too close to rank with confidence.", "The gap depends on the order: in r²SCAN+U and on the same k-points, another state, with a net moment of 1.0 μB per formula unit, has a gap that is 0.28 eV narrower.", "In our tests on oxides of tetravalent or pentavalent Cr, so narrow a gap in r²SCAN with a U was typically a quarter of HSE06's. So it may be several times too narrow, though the only one that we could set against measurement was too wide."], "on_the_method": {"known_error": "None applies, since it gives no value."}}, "run_times": {"this_property": ["The learned potential PET-OMat, first guess at the structure, which DFT may not use (12 atoms): 12 s on 4 vCPUs (AMD EPYC).", "The learned potential PET-OMat, screening and relaxations of candidate slabs, 3 runs (at most 96 atoms): from 2.1 min (1 face) to 13 min (12 faces) on 16 vCPUs (AMD EPYC), summing to 20 min.", "r²SCAN+U relaxation in a fixed cell, 8 runs (spin-polarised): from 33 s (12 atoms, 6×6×6 k-mesh, 5 steps) to 11 min (72 atoms, 12 k-points, cell with vacuum, 21 steps) on 16 vCPUs (AMD EPYC), summing to 21 min.", "r²SCAN+U single point, 2 runs (12 atoms, spin-polarised): 25 s (6×6×6 k-mesh) and 67 s (240 k-points) on 4 vCPUs (AMD EPYC).", "r²SCAN+U single point, 7 runs (spin-polarised): from 20 s (24 atoms, 16 k-points, cell with vacuum) to 1.9 min (72 atoms, 15 k-points, cell with vacuum) on 16 vCPUs (AMD EPYC), summing to 6.3 min.", "r²SCAN+U single point with band energies (36 atoms, 36 k-points, bands at 38 k-points, spin-polarised, cell with vacuum): 1.9 min on 16 vCPUs (AMD EPYC).", "r²SCAN+U single point with band energies, 2 runs (12 atoms, bands at 1 k-point, spin-polarised): 15 s (4×4×4 k-mesh) and 20 s (128 k-points) on 4 vCPUs (AMD EPYC).", "HSE06 single point with band energies, 2 runs (12 atoms, 4×4×4 k-mesh, bands at 1 k-point, spin-polarised): 39 to 42 s each on 16 vCPUs (AMD EPYC).", "HSE06 single point (24 atoms, 16 k-points, spin-polarised, cell with vacuum): 30 min on 16 vCPUs (AMD EPYC).", "Together these used 22 vCPU-hours.", "These runs were for 4 cuts of its faces together."]}}